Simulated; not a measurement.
{"formula": "Tl2TeI2Cl4", "space_group": "I4/m", "property": "phonon spectrum", "method": {"name": "harmonic phonons by finite displacements in r²SCAN+rVV10", "program": "The DFT code for the forces and phonopy 4.13 for the interpolation, with our own scripts for the force constants and sums", "known_error": "In our tests of r²SCAN on insulators without moments, the highest optical frequency at Γ, without any longitudinal shift, was typically 1.3% from the measured one (91 crystals) and the entropy at 298 K 1.2% (62), with nine in ten within about 6 and 4%, but one soft polar mode was 30% too low."}, "notes": ["The force constants are from frozen waves at 4 distinct wavevectors, on a superlattice that is at least 14 Å across.", "The LO–TO splitting is from Born charges and ε∞ found by perturbation theory with r²SCAN.", "The sums over the modes are given whether or not the crystal survives to each temperature, and leave out anharmonicity and thermal expansion.", "An instability between the calculated wavevectors could be missed, as could a weak one to a uniform strain.", "The Debye temperature is that of a Debye spectrum with the same mean frequency, and can lie far from the usual one, which rests on the sound waves.", "The dispersion's lines are in the reciprocal axes of the conventional cell, and run from Γ up to the wave that doubles the primitive cell. A point with * is interpolated, which is least sure for the lowest branches, and can make a real mode imaginary. At ζ = 0 the longitudinal modes have their shift for that direction.", "Wavevectors q are in the reciprocal axes of the conventional cell.", "The vibrations are calculated without spin–orbit coupling, which can shift them with such heavy atoms.", "The remaining notes are on the crystal's structure and ground state.", "Without spin–orbit coupling, the gap in r²SCAN+rVV10 of a halide of Tl or Pb is typically about 10% too narrow."], "values": {"has_imaginary_modes": false, "highest_frequency_cm-1": 271, "optical_frequencies_at_gamma_cm-1": [22, 22, 31, 31, 42, 42, 47, 47, 64, 64, 72, 105, 105, 112, 113, 113, 115, 117, 129, 173, 223, 223, 238, 267], "frequencies_at_zone_boundary_cm-1": {"q = (1/2, 0, 1/2)": [17, 20, 20, 28, 33, 36, 41, 47, 54, 55, 59, 62, 64, 69, 99, 104, 106, 109, 112, 119, 123, 129, 170, 212, 240, 251, 267], "q = (0, 0, 1)": [19, 19, 20, 25, 25, 34, 48, 48, 57, 57, 58, 58, 59, 69, 97, 105, 108, 108, 112, 112, 119, 135, 192, 216, 216, 242, 270], "q = (1/2, 1/2, 0)": [19, 20, 33, 34, 36, 41, 44, 45, 45, 59, 61, 62, 69, 75, 103, 106, 106, 112, 114, 115, 122, 123, 173, 230, 240, 241, 267]}, "dispersion_cm-1": {"(ζ, 0, 0)": {"ζ = 0": [0, 0, 0, 22, 22, 31, 31, 42, 47, 47, 58, 64, 66, 72, 105, 107, 112, 113, 113, 115, 117, 129, 173, 223, 238, 266, 267], "ζ = 1/2*": [15, 17, 25, 27, 35, 42, 42, 47, 50, 52, 54, 62, 63, 71, 100, 107, 107, 109, 113, 116, 121, 128, 177, 212, 236, 251, 271], "ζ = 1": [19, 19, 20, 25, 25, 34, 48, 48, 57, 57, 58, 58, 59, 69, 97, 105, 108, 108, 112, 112, 119, 135, 192, 216, 216, 242, 270]}, "(ζ, ζ, 0)": {"ζ = 0": [0, 0, 0, 22, 22, 31, 31, 42, 47, 47, 58, 64, 66, 72, 105, 107, 112, 113, 113, 115, 117, 129, 173, 223, 238, 266, 267], "ζ = 1/4*": [16, 20, 26, 28, 32, 34, 36, 45, 47, 54, 57, 58, 68, 73, 105, 107, 108, 110, 113, 119, 119, 126, 172, 226, 233, 255, 269], "ζ = 1/2": [19, 20, 33, 34, 36, 41, 44, 45, 45, 59, 61, 62, 69, 75, 103, 106, 106, 112, 114, 115, 122, 123, 173, 230, 240, 241, 267]}, "(0, 0, ζ)": {"ζ = 0": [0, 0, 0, 22, 22, 31, 42, 42, 45, 47, 47, 64, 64, 72, 105, 105, 113, 113, 114, 115, 117, 129, 202, 223, 223, 238, 267], "ζ = 1/2*": [17, 17, 23, 23, 26, 32, 43, 43, 45, 51, 51, 62, 62, 69, 102, 106, 106, 109, 113, 113, 126, 133, 194, 220, 220, 240, 270], "ζ = 1": [19, 19, 20, 25, 25, 34, 48, 48, 57, 57, 58, 58, 59, 69, 97, 105, 108, 108, 112, 112, 119, 135, 192, 216, 216, 242, 270]}}, "density_of_states": {"bin_width_cm-1": 20, "percent_of_modes": [5, 18, 19, 10, 1, 22, 7, 0, 3, 1, 2, 5, 4, 4]}, "mean_frequency_cm-1": 98, "mean_frequency_by_element_cm-1": {"Tl": 33, "Te": 132, "I": 71, "Cl": 136}, "debye_temperature_of_the_mean_frequency_K": 189, "widest_gap_cm-1": 35, "branch_groups": [{"branches": 14, "range_cm-1": [0, 75], "kinetic_energy_percent": {"Tl": 42, "I": 31, "Cl": 18}}, {"branches": 8, "range_cm-1": [97, 135], "kinetic_energy_percent": {"Cl": 77, "I": 19}}, {"branches": 1, "range_cm-1": [170, 202], "kinetic_energy_percent": {"Te": 65, "Cl": 19, "I": 15}}, {"branches": 4, "range_cm-1": [212, 271], "kinetic_energy_percent": {"Cl": 79, "Te": 20}}], "zero_point_energy_meV_per_atom": 18.3, "vibrational_free_energy_meV_per_atom": {"50 K": 15, "100 K": 5, "200 K": -31, "298 K": -78, "600 K": -267, "1000 K": -577}, "vibrational_entropy_J_per_K_mol_atoms": {"50 K": 13.5, "100 K": 25.9, "200 K": 41.3, "298 K": 50.8, "600 K": 68.0, "1000 K": 80.7}, "isochoric_heat_capacity_J_per_K_mol_atoms": {"50 K": 14.9, "100 K": 20.4, "200 K": 23.5, "298 K": 24.3, "600 K": 24.8, "1000 K": 24.9}, "isochoric_specific_heat_at_298_K_J_per_g_K": 0.234, "mean_on_site_force_constant_N_per_m": {"Tl": 17, "Te": 177, "I": 47, "Cl": 49}, "rms_displacement_along_one_axis_at_298_K_Å": {"Tl": 0.228, "Te": 0.14, "I": 0.169, "Cl": 0.192}, "rms_displacement_along_one_axis_at_0_K_Å": {"Tl": 0.054, "Te": 0.042, "I": 0.05, "Cl": 0.07}, "rms_displacement_by_axis_at_298_K_Å": {"Tl": {"c": 0.268, "perpendicular to c": 0.206}, "Te": {"c": 0.126, "perpendicular to c": 0.146}, "I": {"c": 0.13, "perpendicular to c": 0.186}, "Cl": {"c": 0.182, "perpendicular to c": 0.197}}}, "structure": {"cell": {"a": 7.208, "c": 11.088}, "sites": [["Tl", "4d", 0, 0.5, 0.25], ["Te", "2a", 0, 0, 0], ["I", "4e", 0, 0, 0.2657], ["Cl", "8h", 0.1764, 0.3064, 0]], "relaxed_in": "r²SCAN+rVV10", "starting_structure": "a calculated one, made by putting other elements into a structure from the Materials Project or the Crystallography Open Database and relaxing it with the learned potential PET-OMat"}, "ground_state": {"method": "r²SCAN+rVV10", "program": "dft", "energy_above_hull_meV_per_atom": 8, "magnetic_order": "none"}, "notes_on_the_results": {"notes": ["The optical frequencies at Γ are without the shift of the longitudinal modes, which takes none above the highest.", "The zone's boundary is listed only where a wave doubles the cell. The softest mode there has 67% of its kinetic energy on Tl and 18% on I. Tl moves furthest."]}, "run_times": {"this_property": ["r²SCAN+rVV10 single point (9 atoms, 128 k-points): 12 s on 4 vCPUs (AMD EPYC).", "r²SCAN+rVV10 single point, 39 runs: from 14 s (9 atoms, 128 k-points) to 52 s (18 atoms, 64 k-points) on 16 vCPUs (Intel Xeon), summing to 20 min.", "r²SCAN DFPT permittivity and Born charges with their ground state (9 atoms, 4×4×4 k-mesh, further k-points of its own for the field's response): 24 s on 16 vCPUs (Intel Xeon).", "phonopy, phonon spectrum and thermal properties from given force constants (9 atoms): 3 s on 4 vCPUs (AMD EPYC).", "phonopy, phonon density of states from given force constants (9 atoms): 2 s on 4 vCPUs (AMD EPYC).", "phonopy, phonon dispersion from given force constants (9 atoms): 2 s on 4 vCPUs (AMD EPYC).", "Together these used 5.5 vCPU-hours."]}}